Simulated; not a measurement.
{"formula": "BaMn2As2", "space_group": "I4/mmm", "property": "an insulator's band gap by Slater's half-occupation idea, a semilocal stand-in for GW", "method": {"name": "the DFT-1/2 method, starting from the crystal as relaxed in r²SCAN", "program": "VASP 6.6.1; Quantum ESPRESSO 7.5 for the free atoms' tabulated potentials", "run_in": "PBEsol-1/2", "in_general": "Ferreira, Marques and Teles's method (2008) adds to PBEsol the change in an atom's potential on losing half an electron, cut off to give the widest gap. It is self-consistent, without spin–orbit coupling. Against Tran and Blaha's measured gaps (2017), ours average 0.3 eV too wide for 32 semiconductors (at worst 1.0), and too narrow for five wide-gap oxides (0.5), seven wide-gap halides (1.0), and copper(I) oxide and halides (0.9). Quantum ESPRESSO's atomic code gives that change in the potential, and VASP the levels. Our own scripts trim the change, add it to the PAW data, choose the shells and radii, and find the band edges.", "caveats": ["The method is poor for magnets. In our tests the gaps of Fe₂O₃, MnO and NiO lay 0.6, 1.6 and 3.3 eV under the measured ones, Cr₂O₃'s wasn't widened, and CoO's and EuO's stayed closed. Both spins have the same correction here, but Doumont, Tran and Blaha (2019) did little better on the first five with one that depends on the spin. It can also err the other way: ferromagnetic GdN got a least direct gap of 1.9 eV, for a measured optical gap of 0.9 (Trodahl et al., 2007).", "Its base functional and its rule for d shells were kept here partly because the alternatives overshot measured gaps further, and this crystal may have been among those compared."]}, "notes": ["The method is poor for magnets. In our tests the gaps of Fe₂O₃, MnO and NiO lay 0.6, 1.6 and 3.3 eV under the measured ones, Cr₂O₃'s wasn't widened, and CoO's and EuO's stayed closed. Both spins have the same correction here, but Doumont, Tran and Blaha (2019) did little better on the first five with one that depends on the spin. It can also err the other way: ferromagnetic GdN got a least direct gap of 1.9 eV, for a measured optical gap of 0.9 (Trodahl et al., 2007)."], "caution": "Some of these results are doubtful; see the notes after them.", "values": {"band_gap_in_PBEsol-1/2_in_eV": 0.84, "excess_of_the_least_direct_gap_over_the_band_gap_in_PBEsol-1/2_in_eV": 0.21}, "structure": {"cell": {"a": 4.162, "c": 13.491}, "sites": [["Ba", "2a", 0, 0, 0], ["Mn", "4d", 0, 0.5, 0.25], ["As", "4e", 0, 0, 0.3593]], "relaxed_in": "r²SCAN", "starting_structure": "a calculated one from the Materials Project"}, "notes_on_the_results": {"notes": ["Band gap in PBEsol-1/2, by VASP, on the structure and in the magnetic order that r²SCAN gave: 0.84 eV, indirect, from a point near k = (0.04, 0.03, 0) to the zone-boundary point k = (0.5, 0.5, 0). The least direct gap is 1.05 eV, at a point near k = (0, 0, 0.72). It began from free atoms with the ground state's moments, so a shell that has a choice of orbitals may have filled others than the ground state's. Here k is in the reciprocal axes of the conventional cell.", "In plain PBEsol, the valence top's projection on the atoms' orbitals is 80% Mn d and 18% As p. As 4p held at least a quarter of the top at a later stage, once another shell had been corrected. Half an electron was taken from each of Mn 3d and As 4p.", "The radii were scanned on a coarser k-mesh, where plain PBEsol gives a gap of 0.15 eV. Each shell was scanned with the other kept shells corrected. With Mn 3d's potential cut off at 0.66, 0.77 and 0.90 Å, the gap is 0.88, 0.89 and 0.87 eV, against 0.76 without it, so 0.76 Å was taken, at the peak of a curve through those. With As 4p's potential cut off at 1.71, 2.00 and 2.34 Å, the gap is 0.82, 0.89 and 0.82 eV, against 0.33 without it, so 2.00 Å was taken.", "With the correction, the projection is 69% Mn d and 29% As p at the valence top, and 91% Mn d at the conduction bottom. Both edges have much Mn d in them. The correction lowers all of a shell's orbitals alike, so the method is unreliable for such a gap.", "Band gap in r²SCAN itself, by our DFT code in the ground state: 0.59 eV, indirect, from Γ to a point near k = (0, 0, 0.65).", "Moments within atomic spheres in PBEsol-1/2: Mn 3.85 μB (r²SCAN has 3.94)."], "on_the_method": {"caveats": ["The least direct gap is 1.05 eV, at a point near k = (0, 0, 0.72). It began from free atoms with the ground state's moments, so a shell that has a choice of orbitals may have filled others than the ground state's.", "With the correction, the projection is 69% Mn d and 29% As p at the valence top, and 91% Mn d at the conduction bottom. Both edges have much Mn d in them. The correction lowers all of a shell's orbitals alike, so the method is unreliable for such a gap."]}}, "run_times": {"this_calculation": ["VASP, PBEsol-1/2 ground state and band-edge search, with the coarser runs that choose the correction (5 atoms, 147 k-points, spin-polarised): 10 min on 16 vCPUs (AMD EPYC)."]}}